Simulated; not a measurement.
{"formula": "Y3NiAlS7", "space_group": "P6_3", "property": "effective masses", "method": {"name": "r²SCAN without spin–orbit coupling or phonons, as the bare bands' conductivity masses, averaged over each edge's carriers at 300 K", "program": "The DFT code and BoltzTraP2 26.3.1", "known_error": "We have no test on magnets or on bands as narrow as its electrons', whose masses depend strongly on the functional, and whose real carriers often hop as small polarons."}, "notes": ["A carrier's mass is the harmonic mean over directions.", "The distance to the next band is the least at one k-point, among the states within 0.1 eV of the edge.", "The moments are held in their order, which a real crystal may have lost at 300 K. Another order, even of nearly the same energy, can halve or double a heavy mass.", "Coordinates of k are in the reciprocal axes of the conventional cell.", "The remaining notes are on the crystal's structure and ground state.", "r²SCAN can choose the wrong magnetic order, or give one to a crystal that really has none."], "caution": "Some of these results are doubtful; see the notes after them.", "structure": {"cell": {"a": 9.578, "c": 6.148}, "sites": [["Y", "6c", 0.1545, 0.3769, 0], ["Ni", "2a", 0, 0, 0.3337], ["Al", "2b", "1/3", "2/3", 0.4258], ["S", "2b", "1/3", "2/3", 0.7883], ["S", "6c", 0.0907, 0.5694, 0.2717], ["S", "6c", 0.1003, 0.2314, 0.5945]], "relaxed_in": "r²SCAN", "starting_structure": "a calculated one from the Materials Project"}, "values": {"electron_mass_mₑ": 6.9, "electron_masses_by_direction_mₑ": {"in the ab plane": 7.9, "along c": 5.6}, "electron_density_of_states_mass_mₑ": 7.0, "effective_density_of_conduction_states_at_300_K_per_cm3": 4.7e+20, "conduction_bottom_at": "L", "distance_to_the_next_conduction_band_of_its_spin_eV": 0.0, "hole_mass_mₑ": 2.6, "hole_masses_by_direction_mₑ": {"in the ab plane": 2.2, "along c": 3.9}, "hole_density_of_states_mass_mₑ": 6.5, "effective_density_of_valence_states_at_300_K_per_cm3": 4.2e+20, "valence_top_at": "near k = (0.19, 0, 0.3)", "distance_to_the_next_valence_band_of_its_spin_eV": 0.0}, "ground_state": {"method": "r²SCAN", "program": "dft", "energy_above_hull_meV_per_atom": 4, "magnetic_order": "antiferromagnetic"}, "notes_on_the_results": {"notes": ["HSE06 puts the valence top near k = (0, 0, 0.25), so the holes' masses may differ from these.", "The gap of these bands, 1.63 eV, is well under HSE06's, 2.92, but HSE06 can overstate the gaps of such compounds, so either may be the nearer.", "The remaining notes are on the crystal's structure and ground state.", "Without a U, the gap in r²SCAN of a compound with moments on an open d shell can be several times too narrow."]}, "run_times": {"this_property": ["r²SCAN single point with band energies, 6 runs (24 atoms, 96 k-points, spin-polarised): from 26 s (bands at 1 k-point) to 2.6 min (bands at 248 k-points) on 16 vCPUs (AMD EPYC), summing to 11 min.", "BoltzTraP2, band interpolation and Boltzmann transport (24 atoms, 12 bands, 510 irreducible k-points): 6 s on 4 vCPUs (AMD EPYC).", "Together these used 2.9 vCPU-hours."]}}